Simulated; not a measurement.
{"formula": "VW3Cr2", "space_group": "P4/mmm", "property": "electric field gradients and quadrupole couplings", "method": {"name": "r²SCAN", "program": "dft", "known_error": "In our tests on 74 crystals, 83 quadrupole couplings of various elements lay typically 10% from the measured ones, and within 25% four times in five, though small ones can be far off."}, "notes": ["The gradients are for atoms at rest. Vzz is the tensor's principal value of largest size. A coupling is the size of eQVzz/h, for the isotope's tabulated quadrupole moment Q (Stone, IAEA, INDC(NDS)-0833, 2021). A site's number counts its element's sites in the structure's order.", "Spin–orbit coupling is left out, which can move the gradients at and beside W. In our tests it moved some heavy elements' by next to nothing, and Bi's in Bi₂Se₃ by over half.", "We haven't compared a gradient at W1 and W2 with measurement, so the known error doesn't cover it.", "The remaining notes are on the crystal's structure and ground state.", "r²SCAN puts the magnetic metals Cr, Fe and Co too low in energy beside many of their compounds, so one that has been made can seem unstable, most of all where that element is among its competing phases."], "caution": "Some of these results are doubtful; see the notes after them.", "values": {"sites": {"V": {"Vzz_1e21_V_per_m2": 1.24, "asymmetry": 0.0, "Vzz_axis": "along c", "isotope": "51V", "quadrupole_coupling_size_MHz": 1.56, "highest_NQR_line_MHz": 0.335}, "W1": {"Vzz_1e21_V_per_m2": -1.5, "asymmetry": 0.0}, "W2": {"Vzz_1e21_V_per_m2": 1.49, "asymmetry": 0.0}, "Cr": {"Vzz_1e21_V_per_m2": -0.64, "asymmetry": 0.0, "isotope": "53Cr", "quadrupole_coupling_size_MHz": 2.31, "highest_NQR_line_MHz": 1.16}}}, "structure": {"cell": {"a": 3.027, "c": 9.11}, "sites": [["V", "1a", 0, 0, 0], ["W", "1d", 0.5, 0.5, 0.5], ["W", "2h", 0.5, 0.5, 0.1707], ["Cr", "2g", 0, 0, 0.3351]], "relaxed_in": "r²SCAN", "starting_structure": "a calculated one from the Alexandria database"}, "ground_state": {"method": "r²SCAN", "program": "dft", "energy_above_hull_meV_per_atom": 119, "magnetic_order": "none"}, "notes_on_the_results": {"notes": ["By Löwdin's projections, V's d orbitals hold 3.97 electrons, and dxy + dx²−y² − (dxz + dyz)/2 − dz² is +0.03, with z along the axis of Vzz. These counts move charge from anions to cations, so they compare only between sites with like neighbours, and to about 0.03 electron. A positive imbalance makes Vzz more positive, but uneven p orbitals, which aren't counted, often outweigh it.", "At W1, W2 and Cr, a coarser mesh of k-points may change the gradient by up to a quarter, or by 0.04 × 10²¹ V/m² where it is small."]}, "run_times": {"this_property": ["r²SCAN single point with electric field gradients (6 atoms, 4,704 k-points): 9 s on 16 vCPUs (AMD EPYC).", "r²SCAN single point with electric field gradients (6 atoms, 2,250 k-points): 20 s on 4 vCPUs (AMD EPYC).", "r²SCAN single point (6 atoms, 1,024 k-points): 14 s on 4 vCPUs (AMD EPYC).", "Together these used 4.7 vCPU-minutes."]}}